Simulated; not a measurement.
{"fragment": "N(CH3)2", "formula": "C2H6N", "face": "Cu(111)", "about": "Part of a network of reactions for the thermal atomic layer deposition of Cu on itself. The slab was cut from the crystal at rev-vdW-DF2's lattice (a = 3.608 Å), and is 6.2 Å thick, with its lowest 50% of atoms held. In rev-vdW-DF2's tests of this slab with Cl, CO and an adatom, a finer k-mesh than the energies' moved an energy of adsorption by up to 0.02 eV (1.4%), a wider cell (where the site was the same) by 0.03 eV (2.2%), and more held layers by 0.04 eV (3.0%), where the percentages are of those energies' mean size.", "method": "Plane-wave PAW DFT. rev-vdW-DF2 made the structures and vibrations, from starts that learned potentials proposed, and r²SCAN+rVV10, optB88-vdW and RPBE are single points on those structures. optB88-vdW is close kin to rev-vdW-DF2, so their agreement shows little, and RPBE has no dispersion, so it binds large fragments too weakly. A star marks what is adsorbed. Each fragment is alone in its cell on a clean face, where a film that grows is crowded and rough. Energies are electronic, with no zero-point energy unless they say so. The slab is Cu64, with its lowest 32 atoms held, in a cell of 0.90 nm² by 22.5 Å, with a dipole correction. Its k-mesh is 2×2 shifted for structures and 4×4 shifted for energies, which are extrapolated from a Gaussian smearing of 0.2 eV. Each energy had a search for lower electronic states. rev-vdW-DF2's also tested for a magnet, and the other methods have spin only where it found one. Free molecules and solids were relaxed in rev-vdW-DF2 too, in cells and meshes of their own, and each method has one cutoff for them and the slab. Atoms count as bonded within 1.22 times the sum of their covalent radii plus 0.1 Å, and hollows of different stacking aren't told apart. Wavenumbers are with the slab held still, so by the reduced mass the stretch of a bond to one of its atoms is too low, by up to about half where that atom is much the lighter.", "search": "The learned potential PET-MAD relaxed 112 starts, which were made by docking it at random sites. It then tried 64 changes to the lowest. Another learned potential relaxed 144 more starts. DFT relaxed 2 of the proposed structures.", "known_errors": ["Against 9 binding energies of H, O and small molecules on Ru, Rh and Ir, derived from measurements, the mean absolute error was 0.33 eV (29% of the mean size) in rev-vdW-DF2, 0.49 (43%) in r²SCAN+rVV10, 0.33 (29%) in optB88-vdW and 0.29 (25%) in RPBE. In rev-vdW-DF2, all of them were too strong. RPBE's error is mostly that of NH₃ and two alkanes, which it binds too weakly or not at all. In rev-vdW-DF2, 7 differences between them of over 0.2 eV (0.61 on average) were 25% off, and 100% had the right sign. So rev-vdW-DF2 missed our pass mark (0.2 eV and 25%, with differences under 50% off and 85% right in sign). Trends between faces are barely tested. No measured case had a halogen, a precursor or a large ligand, or was on Mo or a compound.", "A random 75 early fragments were searched again, about three times as hard and from another seed. In rev-vdW-DF2 that found a state over 0.1 eV lower (3% of a mean formation energy) in 6 of them, by at most 0.8 eV. The larger ones among them had had about 50 to 65 starts on PET-MAD, where later ones have 112."], "first_starts_that_became_something_else_on_PET-MAD": {"CH3NCH2* + H*": 5}, "formation_energy_eV": {"reaction": "2 CH4(g) + NH3(g) → N(CH3)2* + 2.5 H2(g)", "rev-vdW-DF2": 1.94, "r²SCAN+rVV10": 1.95, "optB88-vdW": 1.87, "RPBE": 3.16, "range": "1.29 eV, 58% of their mean size (0.08 eV without RPBE)", "signs": "agree"}, "in_rev-vdW-DF2": {"bonded": "N to 2 Cu", "bonds_to_the_slab_Å": {"N5–Cu(s)": [2.02, 2.02]}, "own_bonds_Å": {"C1–H2": 1.11, "C1–H3": 1.11, "C1–H4": 1.11, "C1–N5": 1.47, "N5–C6": 1.47, "C6–H7": 1.11, "C6–H8": 1.11, "C6–H9": 1.11}, "bader_charge_e": -0.39, "bader_charges_e": {"C1": 0.32, "H2": 0.0, "H3": 0.0, "H4": -0.02, "N5": -1.0, "C6": 0.32, "H7": 0.0, "H8": -0.02, "H9": 0.0}, "work_function_eV": {"clean": 5.02, "with_it": 4.41}, "d_band_centre_of_the_bonded_atoms_when_clean_eV": -2.44, "largest_move_of_a_slab_atom_Å": 0.16, "wavenumbers_cm-1": "95 116 123 220 226 247 249 369 482 893 1003 1057 1097 1101 1175 1373 1383 1388 1407 1427 1442 2836 2843 2900 2905 2919 2926", "structure_Å": "C1 0.00 0.00 2.61; H2 0.44 0.78 3.25; H3 -0.46 -0.77 3.26; H4 -0.82 0.47 2.03; N5 1.02 -0.59 1.73; C6 2.04 -1.18 2.62; H7 2.49 -0.40 3.26; H8 2.86 -1.65 2.05; H9 1.59 -1.96 3.27; Cu(s) 0.40 -1.71 0.16; Cu(s) 1.68 0.51 0.16"}, "run_times": ["a search for a fragment's poses with the learned potential PET-MAD (73 atoms): 731 s on 16 vCPUs (Intel Xeon).", "relaxations with a learned potential, and not DFT (73 atoms): 21 s on one shared H100.", "rev-vdW-DF2 relaxation of a slab, 3 runs (64 to 73 atoms): 33 to 366 s each on 16 vCPUs (AMD EPYC, Intel Xeon).", "rev-vdW-DF2 single point on a slab, with a search for lower electronic states, 3 runs (64 to 73 atoms): 61 to 402 s each on 16 vCPUs (AMD EPYC, Intel Xeon).", "r²SCAN+rVV10 single point on a slab, with a search for lower electronic states, 2 runs (64 to 73 atoms): 156 to 188 s each on 16 vCPUs (AMD EPYC).", "optB88-vdW single point on a slab, with a search for lower electronic states, 2 runs (64 to 73 atoms): 51 to 60 s each on 16 vCPUs (AMD EPYC).", "RPBE single point on a slab, with a search for lower electronic states, 2 runs (64 to 73 atoms): 42 to 52 s each on 16 vCPUs (AMD EPYC).", "rev-vdW-DF2 force constants of an adsorbate by finite differences in the DFT code, 2 runs (73 atoms): 261 to 416 s each on 16 vCPUs (AMD EPYC)."]}